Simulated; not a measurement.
{"formula": "ZnGaAlTe4", "space_group": "I-4", "property": "infrared spectrum", "method": {"name": "r²SCAN+rVV10, from the harmonic vibrations at Γ and the Born charges, with the response to a field in r²SCAN", "program": "dft", "known_error": "In our tests of r²SCAN on 200 measured infrared and Raman lines of 41 crystals, half of the frequencies were within 1.6% and nine in ten within 7%, soft ones worst, but no intensity was compared with a measurement."}, "notes": ["By symmetry, the optical modes are 3A, seen in Raman spectra alone; and 5B + 5E, seen in both Raman and infrared spectra.", "Only a few kinds of bond are examined in naming a mode's motion, so it may also stretch others.", "The lines are at their harmonic, transverse frequencies. Stability away from Γ wasn't calculated. Intensities are areas, averaged over directions and for a mole of the formula as it's written. A relative one has the largest as 100, and is null where symmetry forbids the line. Brackets give the direction of the field that is absorbed. Only the main shares of the kinetic energy are given.", "The values leave out spin–orbit coupling.", "The remaining notes are on the crystal's structure and ground state.", "The gap in r²SCAN+rVV10 is typically 20 to 30% too narrow, by our tests.", "With spin–orbit coupling a gap in r²SCAN+rVV10 is usually too narrow, so it needn't be nearer the real one than the gap without."], "structure": {"cell": {"a": 5.985, "c": 11.837}, "sites": [["Zn", "2a", 0, 0, 0], ["Ga", "2c", 0, 0.5, 0.25], ["Al", "2b", 0, 0, 0.5], ["Te", "8g", 0.2341, 0.263, 0.6328]], "relaxed_in": "r²SCAN+rVV10", "starting_structure": "a calculated one from the Open Quantum Materials Database"}, "values": {"infrared_active_lines": 10, "strongest_line_cm-1": 300, "its_intensity_km_per_mol": 536, "total_intensity_km_per_mol": 1415, "highest_polar_longitudinal_frequency_cm-1": 334, "lines": [{"frequency_cm-1": 62, "symmetry": "E (⊥ c)", "relative_intensity": 0, "raman_active": true, "kinetic_energy": "Te 71%, Zn 19%"}, {"frequency_cm-1": 82, "symmetry": "B (∥ c)", "relative_intensity": 0, "raman_active": true, "kinetic_energy": "Te 61%, Zn 29%"}, {"frequency_cm-1": 83, "symmetry": "E (⊥ c)", "relative_intensity": 0, "raman_active": true, "kinetic_energy": "Te 79%"}, {"frequency_cm-1": 96, "symmetry": "B (∥ c)", "relative_intensity": 4, "raman_active": true, "kinetic_energy": "Te 76%, Ga 23%"}, {"frequency_cm-1": 105, "symmetry": "A", "relative_intensity": null, "raman_active": true, "kinetic_energy": "Te 100%"}, {"frequency_cm-1": 134, "symmetry": "A", "relative_intensity": null, "raman_active": true, "kinetic_energy": "Te 100%"}, {"frequency_cm-1": 146, "symmetry": "A", "relative_intensity": null, "raman_active": true, "kinetic_energy": "Te 100%"}, {"frequency_cm-1": 167, "symmetry": "E (⊥ c)", "relative_intensity": 35, "raman_active": true, "kinetic_energy": "Zn 66%, Te 34%"}, {"frequency_cm-1": 182, "symmetry": "B (∥ c)", "relative_intensity": 31, "raman_active": true, "kinetic_energy": "Te 45%, Zn 41%"}, {"frequency_cm-1": 188, "symmetry": "B (∥ c)", "relative_intensity": 10, "raman_active": true, "kinetic_energy": "Ga 51%, Te 31%, Zn 18%", "motion": "stretches Ga–Te"}, {"frequency_cm-1": 206, "symmetry": "E (⊥ c)", "relative_intensity": 42, "raman_active": true, "kinetic_energy": "Ga 70%, Te 29%", "motion": "stretches Ga–Te"}, {"frequency_cm-1": 300, "symmetry": "E (⊥ c)", "relative_intensity": 100, "raman_active": true, "kinetic_energy": "Al 88%", "motion": "stretches Al–Te"}, {"frequency_cm-1": 324, "symmetry": "B (∥ c)", "relative_intensity": 41, "raman_active": true, "kinetic_energy": "Al 87%", "motion": "stretches Al–Te"}]}, "ground_state": {"method": "r²SCAN+rVV10", "program": "dft", "energy_above_hull_meV_per_atom": 1, "magnetic_order": "none"}, "notes_on_the_results": {"notes": ["The Born charges, as means over directions and each element's atoms, are 2.03 for Zn, 2.54 for Ga, 2.38 for Al and −1.74 for Te. A line's dipole needn't follow from the mean Born charges, since their principal values run from −2.24 to −0.96 for Te."]}, "run_times": {"this_property": ["r²SCAN+rVV10 finite-difference Γ-point phonons with their ground state (7 atoms, 75 k-points): 46 s on 16 vCPUs (Intel Xeon).", "r²SCAN DFPT permittivity and Born charges with their ground state (7 atoms, 75 k-points, 7×7×7 k-mesh for the density and further k-points of its own for the field's response): 31 s on 16 vCPUs (AMD EPYC).", "Together these used 21 vCPU-minutes."]}}